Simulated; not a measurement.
{"formula": "MgInIO6", "space_group": "P-31c", "property": "electric field gradients and quadrupole couplings", "method": {"name": "r²SCAN", "program": "dft", "known_error": "In our tests on 74 crystals, 83 quadrupole couplings of various elements lay typically 10% from the measured ones, and within 25% four times in five, though small ones can be far off."}, "notes": ["The gradients are for atoms at rest. Vzz is the tensor's principal value of largest size. A coupling is the size of eQVzz/h, for the isotope's tabulated quadrupole moment Q (Stone, IAEA, INDC(NDS)-0833, 2021).", "Spin–orbit coupling is left out, which can move the gradients at and beside In and I. In our tests it moved some heavy elements' by next to nothing, and Bi's in Bi₂Se₃ by over half.", "The remaining notes are on the crystal's structure and ground state.", "The gap in r²SCAN is typically 20 to 30% too narrow, by our tests."], "structure": {"cell": {"a": 5.265, "c": 8.868}, "sites": [["Mg", "2b", 0, 0, 0], ["In", "2c", "1/3", "2/3", 0.25], ["I", "2d", "2/3", "1/3", 0.25], ["O", "12i", 0.0392, 0.3683, 0.6303]], "relaxed_in": "r²SCAN", "starting_structure": "a calculated one from the Alexandria database"}, "values": {"sites": {"Mg": {"Vzz_1e21_V_per_m2": 0.29, "asymmetry": 0.0, "isotope": "25Mg", "quadrupole_coupling_size_MHz": 1.4, "highest_NQR_line_MHz": 0.42}, "In": {"Vzz_1e21_V_per_m2": 8.7, "asymmetry": 0.0, "isotope": "115In", "quadrupole_coupling_size_MHz": 162, "highest_NQR_line_MHz": 27.1}, "I": {"Vzz_1e21_V_per_m2": 1.83, "asymmetry": 0.0, "Vzz_axis": "along c", "isotope": "127I", "quadrupole_coupling_size_MHz": 30.5, "highest_NQR_line_MHz": 9.16}, "O": {"Vzz_1e21_V_per_m2": 14.0, "asymmetry": 0.69, "isotope": "17O", "quadrupole_coupling_size_MHz": 8.67, "highest_NQR_line_MHz": 2.42}}}, "ground_state": {"method": "r²SCAN", "program": "dft", "energy_above_hull_meV_per_atom": 23, "magnetic_order": "none"}, "notes_on_the_results": {"notes": ["By Löwdin's projections, I's p orbital along the axis of Vzz holds 0.83 electrons, and the two across it 0.83 each on average. These counts move charge from anions to cations, so they compare only between sites with like neighbours, and to about 0.03 electron. In our tests an imbalance of under 0.2 electron followed the gradient poorly."]}, "run_times": {"this_property": ["r²SCAN single point with electric field gradients (18 atoms, 245 k-points): 15 s on 4 vCPUs (Intel Xeon).", "r²SCAN single point (18 atoms, 245 k-points): 20 s on 4 vCPUs (Intel Xeon).", "Together these used 2.3 vCPU-minutes."]}}